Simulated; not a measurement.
{"formula": "RhSbSe4", "space_group": "C2/m", "property": "phonon spectrum", "method": {"name": "harmonic phonons by finite displacements in r²SCAN+rVV10", "program": "The DFT code for the forces and phonopy 4.13 for the interpolation, with our own scripts for the force constants and sums", "known_error": "In our tests of r²SCAN on insulators without moments, the highest optical frequency at Γ, without any longitudinal shift, was typically 1.3% from the measured one (91 crystals) and the entropy at 298 K 1.2% (62), with nine in ten within about 6 and 4%, but one soft polar mode was 30% too low."}, "notes": ["The force constants are from frozen waves at 6 distinct wavevectors, on a superlattice that is at least 7 Å across.", "The LO–TO splitting is from Born charges and ε∞ found by perturbation theory with r²SCAN.", "The optical frequencies at Γ are without the shift of the longitudinal modes.", "The sums over the modes are given whether or not the crystal survives to each temperature, and leave out anharmonicity and thermal expansion.", "An instability between the calculated wavevectors could be missed, as could a weak one to a uniform strain.", "The Debye temperature is that of a Debye spectrum with the same mean frequency, and can lie far from the usual one, which rests on the sound waves.", "The dispersion's lines are in the reciprocal axes of the conventional cell, and run from Γ up to the wave that doubles the primitive cell. A point with * is interpolated, which is least sure for the lowest branches, and can make a real mode imaginary. At ζ = 0 the longitudinal modes have their shift for that direction. On a superlattice under 10 Å across, a low mode with * can be off by half or more, as one was in our test of HfVGe.", "Wavevectors q are in the reciprocal axes of the conventional cell.", "The values leave out spin–orbit coupling."], "caution": "Some of these results are doubtful; see the notes after them.", "structure": {"cell": {"a": 11.935, "b": 3.738, "c": 6.463, "beta": 100.68}, "sites": [["Rh", "2a", 0, 0, 0], ["Sb", "2d", 0, 0.5, 0.5], ["Se", "4i", 0.1279, 0, 0.3518], ["Se", "4i", 0.3839, 0, 0.1098]], "relaxed_in": "r²SCAN+rVV10", "starting_structure": "a calculated one from the Alexandria database"}, "values": {"has_imaginary_modes": false, "highest_frequency_cm-1": 262, "optical_frequencies_at_gamma_cm-1": [93, 95, 136, 148, 160, 162, 165, 179, 188, 205, 212, 219, 224, 235, 261], "highest_longitudinal_frequency_at_gamma_cm-1": 262, "frequencies_at_zone_boundary_cm-1": {"q = (1, 0, 0)": [23, 27, 43, 88, 95, 142, 143, 159, 161, 163, 176, 191, 202, 210, 221, 227, 239, 262], "q = (1, 0, 1/2)": [44, 54, 66, 74, 106, 112, 153, 153, 165, 174, 185, 191, 195, 221, 222, 228, 242, 252], "q = (0, 0, 1/2)": [47, 59, 63, 73, 107, 116, 152, 155, 165, 172, 186, 194, 196, 218, 220, 228, 241, 253], "q = (1/2, 1/2, 0)": [63, 90, 110, 128, 131, 142, 154, 169, 171, 173, 174, 188, 194, 213, 222, 224, 229, 236], "q = (1/2, 1/2, 1/2)": [70, 90, 97, 103, 144, 147, 148, 161, 164, 170, 173, 192, 198, 203, 207, 222, 246, 246]}, "dispersion_cm-1": {"(ζ, 0, 0)": {"ζ = 0": [0, 0, 0, 93, 96, 136, 148, 160, 162, 165, 179, 188, 205, 212, 219, 224, 235, 261], "ζ = 1/4*": [9, 10, 16, 94, 95, 137, 147, 159, 162, 164, 178, 189, 204, 212, 220, 225, 236, 261], "ζ = 1/2*": [16, 19, 30, 92, 94, 139, 145, 159, 162, 163, 177, 190, 203, 211, 220, 225, 237, 262], "ζ = 3/4*": [22, 25, 39, 89, 94, 141, 143, 160, 160, 163, 176, 191, 202, 210, 221, 226, 238, 262], "ζ = 1": [23, 27, 43, 88, 95, 142, 143, 159, 161, 163, 176, 191, 202, 210, 221, 227, 239, 262]}, "(0, ζ, 0)": {"ζ = 0": [0, 0, 0, 95, 103, 136, 148, 162, 165, 175, 179, 188, 205, 212, 219, 229, 235, 261], "ζ = 1/4*": [46, 62, 97, 102, 137, 139, 153, 154, 158, 171, 180, 196, 203, 204, 220, 225, 232, 249], "ζ = 1/2*": [62, 91, 110, 128, 132, 143, 154, 168, 169, 174, 175, 188, 194, 213, 222, 224, 229, 236], "ζ = 3/4*": [51, 70, 96, 103, 137, 142, 148, 159, 161, 167, 177, 194, 201, 201, 222, 227, 231, 250], "ζ = 1": [23, 27, 43, 88, 95, 142, 143, 159, 161, 163, 176, 191, 202, 210, 221, 227, 239, 262]}, "(0, 0, ζ)": {"ζ = 0": [0, 0, 0, 93, 95, 147, 148, 160, 162, 165, 179, 188, 205, 212, 219, 224, 244, 261], "ζ = 1/8*": [11, 19, 31, 91, 92, 147, 149, 158, 163, 166, 179, 187, 204, 213, 221, 224, 244, 260], "ζ = 1/4*": [24, 38, 61, 82, 87, 142, 150, 156, 164, 169, 182, 187, 202, 214, 222, 224, 243, 257], "ζ = 3/8*": [37, 53, 69, 79, 88, 131, 152, 155, 165, 171, 185, 190, 199, 217, 220, 227, 241, 254], "ζ = 1/2": [47, 59, 63, 73, 107, 116, 152, 155, 165, 172, 186, 194, 196, 218, 220, 228, 241, 253]}}, "density_of_states": {"bin_width_cm-1": 20, "percent_of_modes": [0, 1, 4, 5, 8, 5, 6, 14, 14, 13, 9, 13, 7, 0]}, "mean_frequency_cm-1": 162, "mean_frequency_by_element_cm-1": {"Rh": 195, "Sb": 146, "Se": 158}, "debye_temperature_of_the_mean_frequency_K": 311, "widest_gap_cm-1": 0, "zero_point_energy_meV_per_atom": 30.2, "vibrational_free_energy_meV_per_atom": {"50 K": 30, "100 K": 26, "200 K": 7, "298 K": -23, "600 K": -159, "1000 K": -398}, "vibrational_entropy_J_per_K_mol_atoms": {"50 K": 3.4, "100 K": 11.3, "200 K": 24.8, "298 K": 33.9, "600 K": 50.8, "1000 K": 63.5}, "isochoric_heat_capacity_J_per_K_mol_atoms": {"50 K": 6.9, "100 K": 16.0, "200 K": 22.1, "298 K": 23.6, "600 K": 24.6, "1000 K": 24.8}, "isochoric_specific_heat_at_298_K_J_per_g_K": 0.262, "mean_on_site_force_constant_N_per_m": {"Rh": 256, "Sb": 183, "Se": 128}, "rms_displacement_along_one_axis_at_298_K_Å": {"Rh": 0.074, "Sb": 0.087, "Se": 0.088}, "rms_displacement_along_one_axis_at_0_K_Å": {"Rh": 0.033, "Sb": 0.036, "Se": 0.04}, "rms_displacement_by_axis_at_298_K_Å": {"Rh": {"a": 0.087, "b": 0.066, "c": 0.066}, "Sb": {"a": 0.109, "b": 0.075, "c": 0.074}, "Se": {"a": 0.092, "b": 0.084, "c": 0.085}}}, "ground_state": {"method": "r²SCAN+rVV10", "program": "dft", "energy_above_hull_meV_per_atom": 0, "magnetic_order": "none"}, "notes_on_the_results": {"notes": ["The zone's boundary is listed only where a wave doubles the cell. The softest mode there has 57% of its kinetic energy on Se, 23% on Sb and 19% on Rh, and moves the atoms mostly along b.", "The spectrum has no gap wider than 6 cm⁻¹.", "The displacements are rough, since they rest on long waves that slide layers, chains or molecules past one another.", "The remaining notes are on the crystal's structure and ground state.", "In r²SCAN+rVV10, a gap as narrow as this crystal's is often half the real one, or less."]}, "run_times": {"this_property": ["r²SCAN+rVV10 single point (6 atoms, 480 k-points): 25 s on 4 vCPUs (AMD EPYC).", "r²SCAN+rVV10 single point, 57 runs: from 14 s (6 atoms, 480 k-points) to 41 s (12 atoms, 240 k-points) on 16 vCPUs, summing to 23 min.", "r²SCAN DFPT permittivity and Born charges with their ground state (6 atoms, 288 k-points, further k-points of its own for the field's response): 47 s on 16 vCPUs (AMD EPYC).", "phonopy, phonon spectrum and thermal properties from given force constants (6 atoms): 2 s on 4 vCPUs (AMD EPYC).", "phonopy, phonon density of states from given force constants (6 atoms): 2 s on 4 vCPUs (AMD EPYC).", "phonopy, phonon dispersion from given force constants (6 atoms): 2 s on 4 vCPUs (AMD EPYC).", "Together these used 6.4 vCPU-hours."]}}